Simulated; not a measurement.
{"formula": "Co(HSeO3)2·2H2O", "space_group": "P2_1/c", "property": "effective masses", "method": {"name": "r²SCAN+U+rVV10 without spin–orbit coupling or phonons, as the bare bands' conductivity masses, averaged over each edge's carriers at 300 K", "program": "The DFT code and BoltzTraP2 26.3.1"}, "notes": ["The layers lie in the bc plane.", "A carrier's mass is the harmonic mean over directions.", "The distance to the next band is the least at one k-point, among the states within 0.1 eV of the edge.", "A density-of-states mass is that of one band with both spins which would hold as many carriers.", "The moments are held in their order, which a real crystal may have lost at 300 K. Another order, even of nearly the same energy, can halve or double a heavy mass.", "These masses can depend strongly on the U, and with the same U two codes differed by a quarter in one of our tests. Real carriers in such a crystal may hop as small polarons, which are left out.", "The remaining notes are on the crystal's structure and ground state.", "In our tests on oxides, the gap in r²SCAN with a U missed measured ones by 0.5 eV on average, and was about as often too wide as too narrow.", "r²SCAN+U+rVV10 can choose the wrong magnetic order, or give one to a crystal that really has none."], "caution": "Some of these results are doubtful; see the notes after them.", "structure": {"cell": {"a": 7.067, "b": 6.795, "c": 8.318, "beta": 120.32}, "sites": [["Co", "2a", 0, 0, 0], ["H", "4e", 0.1178, 0.2149, 0.3746], ["H", "4e", 0.2089, 0.161, 0.5853], ["H", "4e", 0.5051, 0.0287, 0.2371], ["Se", "4e", 0.333, 0.7355, 0.39], ["O", "4e", 0.0795, 0.6794, 0.3447], ["O", "4e", 0.2008, 0.2324, 0.0034], ["O", "4e", 0.2896, 0.5669, 0.7545], ["O", "4e", 0.3451, 0.5452, 0.2441]], "relaxed_in": "r²SCAN+U+rVV10 (U = 2.3 eV on Co)", "starting_structure": "a calculated one from the Materials Project"}, "values": {"electron_mass_mₑ": 2.4, "electron_masses_by_direction_mₑ": {"at 5° from c": 1.6, "at 5° from the normal to the bc plane": 2.8, "along b": 3.8}, "electron_mass_within_layers_mₑ": 2.2, "electron_density_of_states_mass_mₑ": 1.4, "effective_density_of_conduction_states_at_300_K_per_cm3": 4.4e+19, "conduction_bottom_at": "Γ", "distance_to_the_next_conduction_band_of_its_spin_eV": 0.19, "distance_to_the_conduction_bottom_of_the_other_spin_eV": 0.52, "hole_mass_mₑ": 7.7, "hole_masses_by_direction_mₑ": {"at 14° from a": 3.5, "at 14° from the normal to the ab plane": 18, "along b": 19}, "hole_mass_within_layers_mₑ": 16, "hole_density_of_states_mass_mₑ": 6.8, "effective_density_of_valence_states_at_300_K_per_cm3": 4.5e+20, "valence_top_at": "Γ", "distance_to_the_next_valence_band_of_its_spin_eV": 0.0, "distance_to_the_valence_top_of_the_other_spin_eV": 0.22}, "ground_state": {"method": "r²SCAN+U+rVV10", "program": "dft", "energy_above_hull_meV_per_atom": 0, "magnetic_order": "ferromagnetic", "kind_of_order_is_decided_in_this_method": false}, "notes_on_the_results": {"notes": ["The remaining notes are on the crystal's structure and ground state.", "The magnetic order is undecided, since the lowest states are too close to rank with confidence.", "The gap depends on the order: in r²SCAN+U+rVV10 and on the same k-points, another state, with opposed spins and no net moment, has a gap that is 0.17 eV wider."], "on_the_method": {"known_error": "We have no test on magnets or on bands as narrow as its holes', whose masses depend strongly on the functional and the U, and whose real carriers often hop as small polarons."}}, "run_times": {"this_property": ["r²SCAN+U+rVV10 single point with band energies, 6 runs (34 atoms, 120 k-points, spin-polarised): from 27 s (bands at 1 k-point) to 81 s (bands at 320 k-points) on 16 vCPUs, summing to 5.8 min.", "BoltzTraP2, band interpolation and Boltzmann transport (34 atoms, 10 bands, 344 irreducible k-points): 8 s on 4 vCPUs (Intel Xeon).", "Together these used 94 vCPU-minutes."]}}